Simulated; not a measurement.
{"formula": "Al2GeO5", "space_group": "Pnnm", "property": "point defect", "of": {"defect": "O vacancy", "site": ["O", "4g", 0.0717, 0.1387, 0]}, "method": {"name": "HSE06 supercell at one k-point, with the atoms held where r²SCAN left them after a search in PBEsol, and corrected for its size", "program": "VASP 6.6.1, with our DFT code for the band gap and the permittivities, and pydefect 0.10.1 for the correction", "known_error": "Seven anion vacancies' levels were 0.5 eV from measured ones on average."}, "notes": ["The remaining notes are on the crystal's structure and ground state.", "The gap in r²SCAN is typically 20 to 30% too narrow, by our tests."], "caution": "Some of these results are doubtful; see the notes after them.", "values": {"host_band_gap_eV": 5.7, "stable_charges": [2, 1, 0], "further_charges_may_be_stable": true, "transition_levels": [{"charges": "+2/+1", "above_valence_band_eV": 2.57, "below_conduction_band_eV": 3.13}, {"charges": "+1/0", "above_valence_band_eV": 2.59, "below_conduction_band_eV": 3.11}]}, "structure": {"cell": {"a": 7.933, "b": 8.049, "c": 5.664}, "sites": [["Al", "4e", 0, 0, 0.2431], ["Al", "4g", 0.1287, 0.3621, 0], ["Ge", "4g", 0.2461, 0.7531, 0], ["O", "4g", 0.0717, 0.1387, 0], ["O", "4g", 0.0973, 0.5969, 0], ["O", "4g", 0.4328, 0.6359, 0], ["O", "8h", 0.2281, 0.8775, 0.2511]], "relaxed_in": "r²SCAN", "starting_structure": "a calculated one from the Alexandria database"}, "ground_state": {"method": "r²SCAN", "program": "our DFT code", "energy_above_hull_meV_per_atom": 22, "magnetic_order": "none"}, "notes_on_the_results": {"notes": ["The perfect crystal gains by a distortion that a defect or a carrier set off in another calculation, so it is probably unstable at 0 K, and these numbers are for the undistorted form.", "Charges from +2 to 0 were calculated, in a supercell of 64 atoms whose images lie 9.7 Å apart. There, at one mean-value k-point, away from Γ, VASP relaxed ten defect structures with PBEsol, and then, with r²SCAN, the best at each charge that the defect held. A relaxation stops, often at its first step in the second functional, once it is predicted to gain under 4 meV more in the first or 8 meV in the second, and that gain is counted. One that runs out of steps may have up to 50 meV left. The size correction (after Kumagai and Oba) uses a static permittivity of 5.9 to 8.4 by axis. Of three sites it is on the one that is lowest at a charge of +2, by 1.56 and 1.85 eV in PBEsol. Its other charges were started only there, and on another site its levels may differ. Of the four sites that O has, only three were calculated.", "VASP then ran HSE06 on three of the defect's structures and on the perfect cell, with the atoms held. Those are the states that were stable in r²SCAN or might become so, and the hybrid hasn't tested any other charge. The valence-band top is the perfect cell's highest level, moved by r²SCAN's step from its k-point to the true top, and the gap of 5.7 eV is HSE06's by our DFT code.", "As the Fermi level rises through the gap, the defect's charge goes from +2 to +1, then 0. (+2/+1) lies 2.57 eV above the valence-band top and 3.13 eV below the conduction-band bottom. (+1/0) lies 2.59 eV above the valence-band top and 3.11 eV below the conduction-band bottom. No negative state was found to be stable in the gap.", "Counting from the valence-band top, the study from r²SCAN's energies, in the same gap, has (+2/+1) at 2.47 eV; (+1/0) at 2.65 eV.", "At a charge of +2, one O atom nearby moves 1.8 Å, to lie between two empty sites, and then has 1 Al at 1.80 Å and 1 Ge at 1.94 Å. At a charge of +1, with one unpaired electron and 63% of the atoms' spin on one Ge and one O, one O atom nearby moves 2.3 Å, into the empty site (so that the vacancy is then on that atom's site), and then has 3 Al at 1.77 to 1.94 Å. At a charge of 0, one O atom nearby moves 2.5 Å, into the empty site (so that the vacancy is then on that atom's site), and then has 3 Al at 1.77 to 1.88 Å.", "No run was made at a negative charge, since the search stops where PBEsol shows no level of the defect's own for more electrons, so such a state isn't ruled out.", "At a charge of +1 and 0 the vacancy has moved from the site that is named to a neighbouring one, which may be of another kind. Only the nearest neighbours are listed, so longer bonds may be left out.", "The charge +1 is stable by only 0.01 eV, which is within this method's error, so it may not be stable at all. HSE06 often makes so wide a gap too narrow, by a few tenths of an eV or, in the widest, by over 2 eV, so levels may lie further from one edge or both than is given, and one just inside the true gap may be missed.", "The remaining notes are on the crystal's structure and ground state.", "The crystal lies 22 meV per atom above another structure of this formula, one built by analogy with a form of Al₂SiO₅, in space group P-1."]}, "run_times": {"this_property": ["Our DFT code, r²SCAN single point (32 atoms, 24 k-points): 12 s on 4 vCPUs (AMD EPYC).", "Our DFT code, HSE06 single point (32 atoms, 16 k-points): 57 s on 16 vCPUs (AMD EPYC).", "Our DFT code, r²SCAN single point with band energies (32 atoms, 54 k-points, bands at 4 k-points): 18 s on 4 vCPUs (AMD EPYC).", "Our DFT code, r²SCAN DFPT Γ-point phonons, permittivity and Born charges with their ground state (32 atoms, 24 k-points, further k-points of its own for the field's response): 73 s on 16 vCPUs (AMD EPYC).", "pydefect, finite-size charge corrections, 11 runs: 3 to 4 s each on 4 vCPUs (AMD EPYC), summing to 34 s.", "Its runs, timed or not, include those on the perfect crystal, and the semilocal search for the defect's structures."]}}